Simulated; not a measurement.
{"formula": "CaY2Pd4Ga2", "space_group": "C2/m", "property": "orbital make-up of the electronic states", "method": {"name": "r²SCAN, with Löwdin's projections of the states", "program": "our DFT code", "known_error": "In our tests on 61 crystals, our DFT code and VASP agreed within 0.05 eV on a centre and 1 point on a share nine times in ten, but another choice of orbitals often changes a share by 10 to 60% of itself, and typically moves a centre by 0.1 eV, or by 0.3 for an early metal's d and 0.7 for a metal's p."}, "notes": ["Our DFT code projects the states on free atoms' orbitals, made orthogonal by Löwdin's method, and our own script averages over energy, so counts and shares are approximate.", "A shell's centre is the mean energy of the middle 80% of its filled states, over all its element's atoms, and its marks are the means around their 10% and 90% points. Its count includes its share of the bonds, so a formally empty shell has one too.", "Energies are from the Fermi level, and states are counted down to −12 eV, or −17 for Y 4d, Ga 4s and Ga 4p. A shell may have gaps between its marks, so its centre is a mean and needn't be a level. Weight in a distant band can pull a mark far out, and the centre too.", "Densities of states are of both spins, and are converged to about 5%, except beside narrow peaks and in dips. Those at the Fermi level are averaged over about 0.1 eV, so beside a steep edge they take in its tail.", "The rest of the states lies in shells that aren't named, such as most elements' outer s, or in no orbital, as between the atoms. Most metals' empty p shells aren't projected on, so their neighbours' counts and shares take in part of that weight.", "The empty d shell of Ca is projected on for the shares, and not for the counts.", "The d shells of Ca and Y are wide enough to take in part of the neighbours' states, so their weight in the filled states and at the Fermi level can be too high."], "structure": {"cell": {"a": 10.189, "b": 4.282, "c": 8.547, "beta": 96.72}, "sites": [["Ca", "2a", 0, 0, 0], ["Y", "4i", 0.379, 0, 0.6173], ["Pd", "4i", 0.0917, 0, 0.6289], ["Pd", "4i", 0.2745, 0, 0.9083], ["Ga", "4i", 0.3168, 0, 0.2191]], "relaxed_in": "r²SCAN", "starting_structure": "a calculated one from the Open Quantum Materials Database"}, "values": {"filled_shells": {"Y 4d": {"electrons_per_atom": 1.9, "centre_eV": -2.43, "lower_mark_eV": -5.3, "upper_mark_eV": -0.3}, "Pd 4d": {"electrons_per_atom": 9.3, "centre_eV": -3.44, "lower_mark_eV": -4.7, "upper_mark_eV": -2.2}, "Ga 4s": {"electrons_per_atom": 1.3, "centre_eV": -6.72, "lower_mark_eV": -8.1, "upper_mark_eV": -1.9}, "Ga 4p": {"electrons_per_atom": 2.5, "centre_eV": -2.66, "lower_mark_eV": -5.0, "upper_mark_eV": -0.4}}, "states_at_the_fermi_level_per_eV_per_atom": 0.51, "mean_states_per_eV_per_atom_in_ranges_from_the_fermi_level": {"−1.5 to 0 eV": 0.44, "−0.3 to 0 eV": 0.49, "0 to 0.3 eV": 0.49, "0 to 1.5 eV": 0.61}, "shares_at_the_fermi_level_percent": {"Y 4d": 32, "Ga 4p": 28, "Pd 4d": 18, "Ca 3d": 5, "Ga 4s": 2, "the rest": 16}, "states_at_the_fermi_level_per_eV_per_atom_of_its_element": {"Ca 3d": 0.24, "Y 4d": 0.73, "Pd 4d": 0.2, "Ga 4s": 0.047, "Ga 4p": 0.64}}, "ground_state": {"method": "r²SCAN", "program": "our DFT code", "energy_above_hull_meV_per_atom": 57, "magnetic_order": "none"}, "notes_on_the_results": {"notes": ["Within 1.5 eV of the Fermi level the density of states, per eV and atom and averaged over about 0.1 eV, is highest (0.83) at the upper end of that range. Within 1.5 eV of the Fermi level it is lowest (0.35) at the lower end of that range."]}, "run_times": {"this_property": ["Our DFT code, r²SCAN single point with density of states, 2 runs (9 atoms, 405 k-points, 2,312-point k-mesh for the density of states): 40 to 42 s each on 16 vCPUs (AMD EPYC).", "Of these, the runs added for the analysis of the shells (methods run: r²SCAN) used 11 vCPU-minutes.", "Of these, the runs added for the analysis of the Fermi level (methods run: r²SCAN) used 11 vCPU-minutes.", "A calculation may also rest on runs that weren't added for it."]}}